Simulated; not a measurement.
{"formula": "Ca2MgZn4In3", "space_group": "P-4m2", "property": "optical response and colour of a metal", "method": {"name": "r²SCAN", "program": "dft", "known_error": "In our tests on 21 metals, its reflectance near 633 nm missed the measured one by 4 percentage points in the median, but by 19 to 28 in copper, TiN and AuAl₂, and in an earlier test by 38 in VN."}, "notes": ["The spectrum is that of independent particles, without local fields or spin–orbit coupling. The free electrons' damping isn't calculated, but taken as 0.1 eV. The transitions between bands are smeared by 0.1 eV, and their lifetimes, which would smooth peaks and dips, are left out.", "A reflectance is a flat surface's at normal incidence, and the colour is that of its mirror reflection in daylight. They and ε are means over polarisations. The film is free-standing and has that mean ε, and the sunlight is AM1.5G. The sphere is far smaller than the wavelength, and a value for a range is a mean over photon energy. The dip is the lowest clear local minimum from 390 to 750 nm, and its place is only rough.", "The lowest plasmon is taken as the first energy at which ε₁ rises through zero with an ε₂ under 2, or under 5 if that zero is sharp. The strongest peak of energy loss can lie far higher. Over 8 eV ε₁ often grazes zero, so the plasmon can be many eV wide, and another zero could have counted. Its energy hasn't been tested against measurement."], "structure": {"cell": {"a": 4.381, "c": 11.673}, "sites": [["Ca", "2g", 0, 0.5, 0.2541], ["Mg", "1a", 0, 0, 0], ["Zn", "1c", 0.5, 0.5, 0.5], ["Zn", "1d", 0, 0, 0.5], ["Zn", "2g", 0, 0.5, 0.8587], ["In", "1b", 0.5, 0.5, 0], ["In", "2g", 0, 0.5, 0.6359]], "relaxed_in": "r²SCAN", "starting_structure": "a calculated one from the Alexandria database"}, "values": {"unscreened_plasma_energy_of_free_electrons_eV": 5.69, "least_unscreened_plasma_energy_over_polarisations_eV": 5.39, "polarisation_of_plasmon_and_onset": "none, as they are those of the mean ε", "lowest_plasmon_eV": 11.49, "interband_onset_eV": null, "reflectance_percent": {"450 nm": 55, "550 nm": 60, "633 nm": 54, "650 nm": 52}, "permittivity_at_633_nm": {"ε1": 0.46, "ε2": 21}, "dip_in_reflectance": {"wavelength_nm": 690, "reflectance_percent": 50}, "interband_ε2": {"0.5 eV": 57, "0.75 eV": 26, "1 eV": 16, "1.25 eV": 14, "1.5 eV": 14, "2 eV": 22, "3 eV": 15, "5 eV": 4.0}, "colour_CIELAB": {"L*": 81, "a*": -3, "b*": 2, "C*": 4}, "sunlight_absorbed_by_an_opaque_piece_percent": 35, "daylight_through_a_10_nm_film_percent": 22, "width_of_hyperbolic_range_eV": 0.0, "absorption_of_a_small_sphere_in_water_um2_per_um3": {"400 to 700 nm": 16, "700 to 1350 nm": 7.0}, "mean_interband_ε2_from_800_to_2500_nm": 22}, "ground_state": {"method": "r²SCAN", "program": "dft", "energy_above_hull_meV_per_atom": 97, "magnetic_order": "none"}, "notes_on_the_results": {"notes": ["The free electrons' plasma energy is 5.69 eV (5.8 across c and 5.4 along c). The mean ε₁ first rises through zero at 1.78 eV, but with an ε₂ of 15 that is too damped to count as a plasmon. The lowest zero that is sharp, or has little loss, is the plasmon at 11.49 eV.", "Up to 8 eV, the mean ε₂ of the transitions between bands has a local peak of 22 at 2.1 eV. It is already over 1 at 0.3 eV, the lowest energy that is looked at, so no onset is given. A clear window, in which it stays under 1 just above the plasmon, is looked for only where the plasmon lies under 5 eV.", "At 633 nm, depending on the polarisation, it reflects 57% across c and 49% along c, a contrast of 7 points by the unrounded values.", "Between 0.5 and 5 eV, a small sphere of it in water absorbs with its most prominent peak at 1.74 eV, where its cross-section for each volume is 12 μm² per μm³ and ε is −4.8 + 12i for the polarisation that absorbs most. By 5 eV that cross-section has risen further, to 116. The sphere's plasmon needs ε₁ near −3.5 and a small ε₂.", "From 1.72 eV to 1.95 eV, ε₁ is negative for one polarisation and positive for another. But to count as hyperbolic it has to be larger in size than ε₂ in both, and no such range is 0.05 eV wide. Within that stretch it comes nearest at 1.82 eV, where ε is 3.1 + 19i across c and −2.3 + 12i along c."]}, "run_times": {"this_property": ["r²SCAN single point with independent-particle optics (10 atoms, 256 k-points, 128-point k-mesh for the optics, 135 bands, k·p interpolation between the k-points): 1.9 min on 4 vCPUs (AMD EPYC)."]}}